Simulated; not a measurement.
{"formula": "Ba2U2O7", "space_group": "Imma", "property": "lattice thermal conductivity", "of": {"temperature_K": 300}, "method": {"name": "the phonons' Boltzmann equation with three-phonon, four-phonon and isotope scattering but none by spins, and wave-like tunnelling between branches, on forces from r²SCAN+U", "program": "The DFT code, phono3py 4.13 and FourPhonon 1.3, with our own scripts for the force constants"}, "notes": ["The crystal is taken as perfectly ordered, and any mixing of its elements on one kind of site, as in a solid solution, would usually lower the conductivity, and greatly if their masses differ widely.", "The conductivity is a mean over directions, for the perfect lattice as it is at 0 K, whether or not that survives to this temperature.", "The force constants were fitted to the forces in 64 randomly displaced supercells, with Born charges found by perturbation theory with PBEsol+U, on the crystal as relaxed in that, with a U of 4 eV on uranium.", "The forces are those of the ferrimagnetic state that was calculated, at 0 K. Heat that the spins carry is left out, and so is their scattering of phonons. That scattering would lower the lattice's part, above all where the spins are disordered. In our test at 300 K, MnF₂, MnO and MnTe, and NiO and Fe₂O₃ with a U, came out at 0.7 to 1.4 times their measured conductivities, but Cr₂O₃ at 3.4 times.", "The strongest bonds set the cubic forces' share, which says little of a loosely held atom.", "The carriers' medians are weighted by the heat that each mode carries, and that of the free path needn't be the product of the other two. These medians follow whichever modes still carry the heat, so more scattering can raise them.", "Branches are counted from the lowest at each wavevector.", "The phonons' mesh has 250 wavevectors, and a listed mode's share of the heat is that of all its equivalent wavevectors together. The modes nearest Γ also stand for the longer waves that the mesh misses, so their shares, and those of the lowest frequencies, depend on the mesh. The four-phonon rates are sampled at random, so the lifetime and share of a mode that is scattered mostly that way can be far off.", "Tunnelling between branches is in the conductivity, and is left out of the shares of the heat and of the medians.", "An element's sites are numbered in the order in which the structure lists them.", "The heat capacity and the diffusivity too are the vibrations' alone.", "Wavevectors q are in the reciprocal axes of the conventional cell. After ≡ comes the shortest equivalent one.", "The vibrations are calculated without spin–orbit coupling, which can shift them with such heavy atoms.", "The remaining notes are on the crystal's structure and ground state.", "The ground state's moments on uranium are the spins alone, without the orbital moments that spin–orbit coupling brings. The real moments on uranium, and their order, may be quite different, or they may vanish.", "In our tests on UO₂, CeO₂ and CeF₃, the gap in r²SCAN+U was about 1 to 3 eV too narrow (against the measured gaps in Chen and Kaltsoyannis, J. Phys. Chem. C 126, 11426, 2022; Lukens et al., Chemical Science, 2023; and Itoh et al., Journal of Luminescence, 2009).", "With spin–orbit coupling a gap in r²SCAN+U is usually too narrow, so it needn't be nearer the real one than the gap without.", "r²SCAN+U can choose the wrong magnetic order, or give one to a crystal that really has none."], "caution": "Some of these results are doubtful; see the notes after them.", "structure": {"cell": {"a": 8.188, "b": 11.339, "c": 8.224}, "sites": [["Ba", "4a", 0, 0, 0], ["Ba", "4c", 0.25, 0.25, 0.25], ["U", "4b", 0, 0, 0.5], ["U", "4d", 0.25, 0.25, 0.75], ["O", "4e", 0, 0.25, 0.8391], ["O", "8h", 0, 0.0933, 0.2844], ["O", "16j", 0.2046, 0.119, 0.567]], "relaxed_in": "r²SCAN+U (U = 1 eV on uranium)", "starting_structure": "a calculated one from the Materials Project"}, "values": {"conductivity_W_per_m_K": 1.6, "conductivity_by_axis_W_per_m_K": {"a": 1.6, "b": 1.7, "c": 1.6}, "isotopically_pure_conductivity_W_per_m_K": 1.6, "conductivity_in_100_nm_grains_W_per_m_K": 1.5, "conductivity_by_axis_within_one_100_nm_grain_W_per_m_K": {"a": 1.5, "b": 1.5, "c": 1.4}, "frequency_below_which_heat_is_carried_in_100_nm_grains_cm-1": {"50%": 83, "90%": 445}, "percent_of_heat_by_the_lowest_three_branches_in_100_nm_grains": 31, "lattice_thermal_diffusivity_mm2_per_s": 0.81, "isochoric_heat_capacity_MJ_per_m3_K": 2.03, "heat_carriers": {"median_free_path_nm": 3.3, "median_speed_km_per_s": 2.2, "median_lifetime_ps": 2.3, "percent_of_heat_capacity_that_carries_half_the_heat": 2.2}, "frequency_below_which_heat_is_carried_cm-1": {"50%": 67, "90%": 428}, "percent_of_heat_by_frequency_cm-1": {"0 to 100": 62, "100 to 200": 10, "200 to 300": 8, "300 to 400": 7, "400 to 500": 8, "500 to 600": 4, "over 600": 1}, "percent_of_heat_by_branch": {"1": 20, "2": 15, "3": 5, "4": 2, "5": 5, "6": 2, "7 to 66": 49}, "modes_that_carry_the_most_heat": [{"branch": 1, "at": "q = (0, 0, 1/5)", "equivalent_wavevectors": 2, "frequency_cm-1": 19, "speed_km_per_s": 2.3, "lifetime_ps": 49, "percent_of_heat": 4.0}, {"branch": 2, "at": "q = (0, 1/5, 0)", "equivalent_wavevectors": 2, "frequency_cm-1": 18, "speed_km_per_s": 3.0, "lifetime_ps": 46, "percent_of_heat": 4.0}, {"branch": 1, "at": "q = (1/5, 0, 0)", "equivalent_wavevectors": 2, "frequency_cm-1": 19, "speed_km_per_s": 2.2, "lifetime_ps": 40, "percent_of_heat": 3.1}, {"branch": 2, "at": "q = (0, 0, 1/5)", "equivalent_wavevectors": 2, "frequency_cm-1": 22, "speed_km_per_s": 2.6, "lifetime_ps": 22, "percent_of_heat": 2.4}, {"branch": 3, "at": "q = (0, 1/5, 0)", "equivalent_wavevectors": 2, "frequency_cm-1": 27, "speed_km_per_s": 4.5, "lifetime_ps": 11, "percent_of_heat": 2.2}, {"branch": 1, "at": "q = (0, 1/5, 1/5)", "equivalent_wavevectors": 4, "frequency_cm-1": 24, "speed_km_per_s": 2.2, "lifetime_ps": 18, "percent_of_heat": 2.2}, {"branch": 1, "at": "q = (1/5, 1/5, 1/5)", "equivalent_wavevectors": 8, "frequency_cm-1": 31, "speed_km_per_s": 2.3, "lifetime_ps": 9.1, "percent_of_heat": 2.1}, {"branch": 2, "at": "q = (1/5, 0, 0)", "equivalent_wavevectors": 2, "frequency_cm-1": 23, "speed_km_per_s": 2.7, "lifetime_ps": 17, "percent_of_heat": 2.0}], "heat_capacity_weighted_anharmonic_linewidth_percent_of_frequency": 5.0, "cubic_forces_at_classical_thermal_displacements_percent_of_harmonic": 15, "four_phonon_percent_of_heat_carrying_phonons_scattering": 20, "tunnelling_percent_of_conductivity": 31}, "ground_state": {"method": "r²SCAN+U", "program": "dft", "energy_above_hull_meV_per_atom": 0, "magnetic_order": "ferrimagnetic", "kind_of_order_is_decided_in_this_method": false}, "notes_on_the_results": {"notes": ["The conductivity would be 28% higher without four-phonon scattering, and unchanged in the relaxation-time approximation.", "Our own correction for the longest sound waves, which phono3py's mesh samples poorly, gives 9% of the conductivity.", "The grains' walls are taken to scatter every phonon. The conductivity in grains includes 0.50 W/(m K) of tunnelling, which was calculated again with the walls' scattering added to the modes' widths. The values by axis within one grain include tunnelling.", "Tunnelling isn't calculated again for the mean values without four-phonon scattering and with one isotope of each element, but is held at 0.50 W/(m K).", "By the fitted force constants, the lowest optical mode at Γ is 41 cm⁻¹, with 90% of its kinetic energy on Ba (54% on Ba2 and 36% on Ba1); and the lowest mode of the waves that double the cell, at the zone-boundary point q = (0, 0, 1) ≡ (0, 1, 0), is 40 cm⁻¹, moving the atoms mostly along b, with 65% of its kinetic energy on Ba (65% on Ba1) and 26% on O (19% on O1). Under 40 cm⁻¹ the fit can be off by tens of cm⁻¹, and can hide a weak instability. A mode can be low because its atoms are heavy, so these shares needn't show which atom is held most loosely.", "At 300 K its phonons are strongly damped. Heat then also shifts their frequencies, which is left out, and can change the value by a third or more.", "A separate calculation of its harmonic spectrum, by frozen waves, found no imaginary mode at its own wavevectors.", "The remaining notes are on the crystal's structure and ground state.", "The magnetic order is undecided, since the lowest states are too close to rank with confidence. Its opposed U moments are equal, as in an antiferromagnet, and it counts as ferrimagnetic only because no symmetry relates their sites."], "on_the_method": {"known_error": "In our test of r²SCAN near 300 K on 7 crystals with such strongly damped phonons, it was typically a factor of 1.4 from the measured value, and mostly too low. None of those was a metal or a magnet, or held hydrogen."}}, "run_times": {"this_property": ["Drawing of randomly displaced supercells: 2 s on 4 vCPUs (Intel Xeon).", "r²SCAN+U single point, 68 runs (spin-polarised): from 97 s (66 atoms, 4 k-points) to 15 min (110 atoms, 2×2×2 k-mesh) on 16 vCPUs (AMD EPYC), summing to 4.7 h.", "PBEsol+U single point, 4 runs (22 atoms, spin-polarised): from 25 s (16 k-points, light settings) to 57 s (3×3×3 k-mesh) on 4 vCPUs (AMD EPYC), summing to 2.6 min.", "PBEsol+U single point (22 atoms, 5×5×5 k-mesh, spin-polarised): 49 s on 16 vCPUs (AMD EPYC).", "PBEsol+U search for the lowest filling of the orbitals, 2 runs (22 atoms, 2×2×2 k-mesh, spin-polarised, light settings): 23 to 25 s each on 4 vCPUs (AMD EPYC).", "PBEsol+U relaxation (22 atoms, 3×3×3 k-mesh, spin-polarised, 8 steps): 92 s on 16 vCPUs (Intel Xeon).", "PBEsol+U single point with band energies, 2 runs (22 atoms, 5×5×5 k-mesh, spin-polarised): 53 s (bands at 4 k-points) and 58 s (bands at 55 k-points) on 16 vCPUs (AMD EPYC).", "PBEsol+U DFPT permittivity and Born charges with their ground state (22 atoms, 3×3×3 k-mesh, spin-polarised): 2.9 min on 16 vCPUs (AMD EPYC).", "phono3py and FourPhonon, phonon Boltzmann transport with three-phonon scattering and randomly sampled four-phonon processes, after a fit of force constants to given forces (22 atoms, 250 three-phonon q-points): 5.0 min on 16 vCPUs (AMD EPYC).", "Together these used 79 vCPU-hours."]}}